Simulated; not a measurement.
{"film": "amorphous In–Ga oxide (In:Ga = 1:1)", "defect": "one added H", "method": "Plane-wave PAW DFT in VASP 6.6.1, with the potentials In_d, Ga_d_GW, Zn, O and H, at 450 eV, in a periodic amorphous cell of about 72 metal atoms, made self-consistent at the one k-point (¼, ¼, ¼). Each run begins with a rough one in PBEsol, which in a charged cell gives a BRMIX warning, as it starts from neutral atoms. Every run is a single point at a structure that r²SCAN relaxed in our DFT code, in a cell that a learned potential had quenched. A defect's structure is a minimum from a search about one site. It needn't be the lowest there, nor its charge the stable one. The cell has one defect for about 100 O, and a uniform background cancels any charge. Its O are matched to the perfect film's by the least movement, which also names any vacant site, and a distance from the defect is from the nearest of that site and its H. r²SCAN and LAK are meta-GGAs, and HSE06 is a screened hybrid. A quadrupole coupling, as NMR sees it, is C_Q = eQV_zz/h, where V_zz is the largest principal value in size of the electric field gradient at the nucleus, with the atoms at rest and no spin. η is that tensor's asymmetry, from 0 to 1, and near 1 the sign of C_Q means little. Q is 2.85783 for ²H, −25.58 for ¹⁷O, 772 for ¹¹⁵In, 107 for ⁷¹Ga and 122 for ⁶⁷Zn, in mb (Pyykkö, Mol. Phys. 116, 1328, 2018), the last good to 8%. The cores are frozen, so their polarisation is left out. The atoms described are any H, any hydroxyl's O, the nearest metal to any H on metal and, where electrons are trapped, the nearby metal or pair of metals whose spheres gain most s electrons in r²SCAN. Beside an H, those must also match the metals that hold the electrons in our DFT code. If that leaves no O or no metal, the most changed one is added, which is that within 4 Å whose 1s level the defect moves most, up or down. In, Ga and Zn count as bonded to O within 2.65, 2.35 and 2.5 Å, and to H within 2.45, 2.2 and 2.25, and H to O within 1.3.", "film's_making": "The film is modelled by 8 cubic, periodic and stoichiometric cells of 180 atoms, with no surface and no hydrogen of their own. A learned potential cooled each from a melt, at 10 K/ps from 1,900 to 700 K, at no pressure. r²SCAN relaxed the cells to zero pressure, though a cube keeps a shear stress of about 1 GPa, and aged them: it put a vacancy (neutral, and +2) or a proton at each O, or a hydride beside each metal atom, relaxed, undid that and relaxed again, and kept any form that was over 0.04 eV lower with no O–O or metal–metal bond. A wider search can still find lower ones. A sputtered or ALD film isn't made so, and its structure may differ.", "known_errors": "Against PySCF's r²SCAN with all electrons in 11 small molecules, the gradients at In, Ga and Zn were on average 10 to 12% too small with the usual potentials, and 2 to 4% with semicore ones, which free the next s and p shells. With either they were about 4% too small at O, and 3% too large at H. In four cells of amorphous InGaZnO₄, semicore potentials raised In's by 10%, Ga's by 9% and Zn's by 4%. No value here is corrected for that. In five defects' cells with the usual potentials, a cutoff of 600 eV or four k-points moved an element's in r²SCAN by under 1% on average. No larger cell was tried, and no second code has repeated a film.", "lab_check": "Against seven measured couplings of Zn, Ga and O in crystalline oxides and hydroxides, r²SCAN's median miss was 20%, which misses our bar of 15%, LAK's 20% and HSE06's 18%. r²SCAN's were 20 to 26% too small at three Ga, 43% at the one Zn, and up to 17% too large at three O. With semicore potentials, which we tried afterwards, its median miss was 18%. We found none at In or H, or in a film.", "series": "Quadrupole couplings: added H atoms in amorphous In–Ga oxide (In:Ga = 1:1)", "cell": {"name": "cell 8, site 135", "atoms_with_no_defect": "In36 Ga36 O108", "side_Å": 13.16, "film's_density_g/cm³": 6.02}, "charge": "−1", "hydrogen_is": "H on metal", "atoms_within_4_Å_of_the_defect_or_described_below,_by_their_numbers_in_this_cell,_xyz_in_Å": "H 180: 0.00 0.00 0.00; Ga 63: 0.65 -0.92 1.37; In 32: 1.54 1.31 -0.70; In 8: -1.03 -0.80 -1.90; O 124: 2.31 -0.33 0.53; O 135: -0.98 -0.55 2.17; O 170: 0.50 0.62 -2.40; O 167: -2.13 0.98 -1.02; O 168: -1.70 -2.13 -0.25; O 150: 0.70 -2.25 -1.72; In 11: -2.70 -0.74 1.16; O 127: 0.93 -2.77 0.88; O 128: 0.21 3.12 -0.79; O 115: 1.99 2.30 1.15; Ga 64: -1.62 2.73 -0.94; Ga 37: -0.28 -3.31 -0.49; O 146: 1.28 -0.49 3.08; In 19: 2.62 -2.06 -0.67; In 15: 2.62 1.00 2.59", "about_this_form": ["This form came from a search for H on metal, which usually isn't the lowest at this charge: in r²SCAN a hydroxyl beside a metal–metal bond is often lower."], "nuclei": [{"nucleus": "²H of atom 180", "is": "an H on metal", "neighbours_(and_how_many_O_each_metal_has)": "Ga at 1.77 Å (4 O), In at 2.14 Å (5 O), In at 2.30 Å (6 O); nearest O at 2.39 and 2.44 Å", "C_Q_MHz": {"r²SCAN": 0.032, "LAK": 0.033, "HSE06": 0.034}, "η": {"r²SCAN": 0.8, "LAK": 0.83, "HSE06": 0.78}}, {"nucleus": "¹⁷O of atom 135", "is": "the most changed O within 4 Å", "neighbours_(and_how_many_O_each_metal_has)": "Ga at 1.85 Å (4 O), Ga at 1.88 Å (5 O), In at 2.00 Å (5 O)", "from_the_defect_Å": 2.44, "in_the_perfect_film": "Ga at 1.83 Å (4 O), Ga at 1.92 Å (5 O), In at 2.05 Å (5 O)", "moved_from_there_Å": 0.23, "in_the_perfect_film_in_r²SCAN": {"C_Q_MHz": 4.51, "η": 0.18}, "C_Q_MHz": {"r²SCAN": 4.86, "LAK": 4.42, "HSE06": 5.11}, "η": {"r²SCAN": 0.25, "LAK": 0.26, "HSE06": 0.27}}, {"nucleus": "⁷¹Ga of atom 63", "is": "the nearest metal to an H on metal", "neighbours": "O at 1.85, 1.88, 1.94 and 1.95 Å; H at 1.77 Å; nearest metal Ga at 2.93 Å", "from_the_defect_Å": 1.77, "in_the_perfect_film": "O at 1.83, 1.84, 1.86 and 1.87 Å; nearest metal Ga at 2.88 Å", "moved_from_there_Å": 0.36, "in_the_perfect_film_in_r²SCAN": {"C_Q_MHz": -17.5, "η": 0.73}, "C_Q_MHz": {"r²SCAN": 18.5, "LAK": 18.4, "HSE06": 19.1}, "η": {"r²SCAN": 0.69, "LAK": 0.69, "HSE06": 0.71}}], "other_atoms_within_4_Å": {"columns": "the atom (and its neighbours), its distance from the defect in Å, C_Q in MHz in the perfect film in r²SCAN, the same here in r²SCAN, LAK and HSE06, and η here in r²SCAN", "rows": ["In 32 (5 O and 1 H, was 5 O) 2.14 137 -162 -160 -171 0.71", "In 8 (6 O and 1 H, was 6 O) 2.30 -205 -193 -192 -204 0.33", "O 124 (In3Ga, was In2Ga) 2.39 3.62 2.27 2.12 2.38 0.34", "O 170 (In2Ga) 2.53 6.29 5.79 5.42 6.02 0.44", "O 167 (InGa2) 2.56 4.05 4.12 3.81 4.34 0.41", "O 168 (In2Ga2, was In2Ga) 2.73 4.54 4.66 4.44 4.82 0.30", "O 150 (In3Ga) 2.92 2.32 2.04 1.92 2.15 0.58", "In 11 (5 O) 3.03 267 291 288 306 0.61", "O 127 (In2Ga2) 3.05 -3.43 -2.75 -2.68 -2.78 0.83", "O 128 (In2Ga2) 3.23 2.25 2.45 2.35 2.50 0.44", "O 115 (In3) 3.25 5.27 4.89 4.42 5.19 0.69", "Ga 64 (4 O) 3.31 17.4 18.0 17.8 18.6 0.75", "Ga 37 (5 O) 3.36 -15.0 -14.8 -14.9 -15.3 0.79", "O 146 (InGa2) 3.38 3.46 3.14 2.85 3.34 0.59", "In 19 (6 O) 3.40 306 290 287 303 0.39", "In 15 (6 O, was 5 O) 3.82 317 327 325 342 0.65"]}, "run_times": ["r²SCAN ground state, with core levels and field gradients, in VASP, 2 runs (180 to 181 atoms): 702 to 786 s each on 16 vCPUs (AMD EPYC).", "LAK ground state, with core levels and field gradients, in VASP (181 atoms): 687 s on 16 vCPUs (Intel Xeon).", "HSE06 ground state, with core levels and field gradients, in VASP (181 atoms): 3,674 s on 16 vCPUs (Intel Xeon)."]}